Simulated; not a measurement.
{"formula": "Sc2MnSi2", "space_group": "P4/mbm", "property": "magnetic moments under pressure", "method": {"name": "r²SCAN, from cells of slightly less and more volume with the shape and atoms relaxed, at 0 K", "program": "dft", "known_error": "In our tests of r²SCAN on three strongly magnetic metals, the net moment's fall with pressure was within 12% of the measured one in two of them, but three times too small in YFe₂, and in 29 crystals whose d ln m/d ln V was 1 or more, another meta-GGA found no magnetic order in half, and typically differed by a factor of two in the rest."}, "notes": ["The remaining notes are on the crystal's structure and ground state.", "r²SCAN can give a metal moments that are too large, or that the real one lacks, and can choose the wrong order."], "caution": "The crystal's structure or ground state is in some doubt; see the notes after the results.", "values": {"log_moment_slope_with_log_volume": 0.87, "hydrostatic_bulk_modulus_GPa": 96.0}, "structure": {"cell": {"a": 6.504, "c": 4.058}, "sites": [["Sc", "4g", 0.1718, 0.6718, 0], ["Mn", "2b", 0, 0, 0.5], ["Si", "4h", 0.3678, 0.8678, 0.5]], "relaxed_in": "r²SCAN", "starting_structure": "a calculated one from the Alexandria database"}, "ground_state": {"method": "r²SCAN", "program": "dft", "energy_above_hull_meV_per_atom": 21, "magnetic_order": "antiferromagnetic"}, "notes_on_the_results": {"notes": ["With 2% less and more volume (steps of 0.02 in ln V), and the shape and atoms relaxed, in the same magnetic order, the pressure changes by +2.01 and −1.82 GPa, which is a bulk modulus of 96.0 GPa. Each 1% of volume changes a by 0.39% and c by 0.21%.", "The integral of the spin density's size, which is 0.84 μB per atom, changes by −1.76% when squeezed and by +1.72% when stretched, so d ln m/d ln V is 0.87.", "The remaining notes are on the crystal's structure and ground state.", "Another structure of this formula, one built by analogy with a form of Sc₂FeSi₂, in space group C2/m, lies 20 meV per atom below the crystal."]}, "run_times": {"this_property": ["r²SCAN relaxation in a fixed cell, 7 runs (10 atoms, 504 k-points, spin-polarised): from 11 s (2 steps) to 30 s (3 steps) on 16 vCPUs, summing to 2.6 min."]}}